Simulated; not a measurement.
{"material": "amorphous La₀.₆Y₀.₄O₁.₅ on 4H-SiC", "family": "amorphous insulators on GaN and silicon carbide", "design": {"channel": "4H-SiC", "host": "La", "guest": "Y", "share": 0.4, "nitrogen": 0}, "what": "one periodic stack of amorphous La₀.₆Y₀.₄O₁.₅ and 4H-SiC(0001), with two interfaces", "formula": "La20Y14C120H24O63Si120", "method": "Quenched from the melt with the learned potential PET-MAD, and partly relaxed in r²SCAN with the channel's inner planes held. The barriers use this stack's line-up, HSE06 edges for the channel, and dielectric-dependent PBE0 edges for the vibrating glass. The channel is two mirrored halves, whose backs are capped with hydrogen and face each other across a gap.", "check_against_measurements": {"summary": "Barriers for holes were compared with 18 photoemission values from three groups, mostly of simple oxides on GaN. A change of insulator within one group's values was 0.63 eV off, against 1.03 eV for predicting no change, but among the metal oxides alone it was hardly better than predicting no change. Barriers for electrons failed the same check (1.6 eV off, no better than no change), and oxynitrides, the interface's own dipole and the other properties are unchecked.", "properties": {"barrier for holes": {"bar": "missed, with an error in a change of 0.63 eV, where 0.5 was allowed and predicting no change gives 1.03", "least_change_taken_as_resolved": "0.65 eV"}}, "failed": {"barrier for electrons": "an error in a change of 1.63 eV, against a bar of 0.50 and 1.60 for predicting no change"}}, "known_limit": "Against 12 measured cases on GaN and SiC, ten of this method's conduction edges were within about 0.8 eV, as often high as low. MgO's was about 3 eV too low, and that of an oxide of Al and Ti 1.5 eV too high. So a change in the barrier for electrons between insulators was no better than predicting none.", "caveats": ["By our own rule, a cell is partly crystallised if its cations' strongest Bragg peak is over half a perfect crystal's. Glassy ones have 0.15 to 0.4 of it, and some lie between.", "The hybrid's gaps of these glasses can miss those of real films by about 2 eV either way. Silica's is 9.9 eV against a measured 8.9 (Afanas'ev and Stesmans, 2000), and MgO's barriers on GaN are 2.3 eV for holes and 0.1 for electrons, against a measured 1.2 and 2.8 (Supardan and colleagues, 2019)."], "caution": "Some of these results are doubtful; see the notes after them.", "quench_ps": 13.8, "partly_crystallised": false, "strongest_bragg_peak_of_the_cations": 0.364, "barriers_ev": {"electrons": 0.529, "holes": 1.632}, "r2scan_gap_at_one_k_point_ev": 1.41, "largest_force_left_ev_angstrom": 0.114, "structure_from_learned_potential": {"lattice_angstrom": [[9.228, 5.328, 0.0], [-9.228, 5.328, 0.0], [0.0, 0.0, 45.916]], "sites_fractional": [["Si", 0.0018, 0.5016, 0.5976], ["Si", 0.1682, 0.8373, 0.5993], ["Si", 0.9981, 0.0033, 0.5981], ["Si", 0.1688, 0.3369, 0.5974], ["Si", 0.3359, 0.6684, 0.5988], ["Si", 0.334, 0.1696, 0.5959], ["Si", 0.5067, 0.5013, 0.5962], ["Si", 0.6641, 0.8359, 0.5964], ["Si", 0.5, 0.0031, 0.5978], ["Si", 0.6683, 0.3355, 0.5911], ["Si", 0.8338, 0.672, 0.5989], ["Si", 0.8329, 0.1704, 0.5967], ["C", 0.1684, 0.6698, 0.5846], ["C", 0.3331, 0.0015, 0.5836], ["C", 0.1662, 0.1687, 0.5834], ["C", 0.3372, 0.5024, 0.5838], ["C", 0.4979, 0.836, 0.5833], ["C", 0.5002, 0.3338, 0.5813], ["C", 0.6693, 0.6701, 0.583], ["C", 0.8331, 0.0031, 0.5832], ["C", 0.666, 0.1667, 0.5822], ["C", 0.836, 0.5054, 0.5835], ["C", 0.0014, 0.8366, 0.5844], ["C", 0.0015, 0.336, 0.5831], ["Si", 0.1673, 0.6676, 0.5429], ["Si", 0.3327, 0.9993, 0.5424], ["Si", 0.1661, 0.1667, 0.5423], ["Si", 0.3339, 0.5008, 0.5425], ["Si", 0.499, 0.8335, 0.5424], ["Si", 0.4998, 0.3332, 0.5409], ["Si", 0.6674, 0.6675, 0.5422], ["Si", 0.8336, 0.0005, 0.5423], ["Si", 0.6663, 0.166, 0.5414], ["Si", 0.8341, 0.5014, 0.5419], ["Si", 0.0003, 0.834, 0.5429], ["Si", 0.0006, 0.3339, 0.5422], ["C", 0.1667, 0.5, 0.5284], ["C", 0.3333, 0.8333, 0.5284], ["C", 0.1667, 1.0, 0.5284], ["C", 0.3333, 0.3333, 0.5284], ["C", 0.5, 0.6667, 0.5284], ["C", 0.5, 0.1667, 0.5284], ["C", 0.6667, 0.5, 0.5284], ["C", 0.8333, 0.8333, 0.5284], ["C", 0.6667, 1.0, 0.5284], ["C", 0.8333, 0.3333, 0.5284], ["C", 0.0, 0.6667, 0.5284], ["C", 0.0, 0.1667, 0.5284], ["Si", 0.1667, 0.5, 0.4872], ["Si", 0.3333, 0.8333, 0.4872], ["Si", 0.1667, 1.0, 0.4872], ["Si", 0.3333, 0.3333, 0.4872], ["Si", 0.5, 0.6667, 0.4872], ["Si", 0.5, 0.1667, 0.4872], ["Si", 0.6667, 0.5, 0.4872], ["Si", 0.8333, 0.8333, 0.4872], ["Si", 0.6667, 1.0, 0.4872], ["Si", 0.8333, 0.3333, 0.4872], ["Si", 0.0, 0.6667, 0.4872], ["Si", 0.0, 0.1667, 0.4872], ["C", 0.1667, 0.6667, 0.4734], ["C", 0.3333, 0.0, 0.4734], ["C", 0.1667, 0.1667, 0.4734], ["C", 0.3333, 0.5, 0.4734], ["C", 0.5, 0.8333, 0.4734], ["C", 0.5, 0.3333, 0.4734], ["C", 0.6667, 0.6667, 0.4734], ["C", 0.8333, 0.0, 0.4734], ["C", 0.6667, 0.1667, 0.4734], ["C", 0.8333, 0.5, 0.4734], ["C", 0.0, 0.8333, 0.4734], ["C", 0.0, 0.3333, 0.4734], ["Si", 0.1667, 0.6667, 0.4323], ["Si", 0.3333, 0.0, 0.4323], ["Si", 0.1667, 0.1667, 0.4323], ["Si", 0.3333, 0.5, 0.4323], ["Si", 0.5, 0.8333, 0.4323], ["Si", 0.5, 0.3333, 0.4323], ["Si", 0.6667, 0.6667, 0.4323], ["Si", 0.8333, 0.0, 0.4323], ["Si", 0.6667, 0.1667, 0.4323], ["Si", 0.8333, 0.5, 0.4323], ["Si", 0.0, 0.8333, 0.4323], ["Si", 0.0, 0.3333, 0.4323], ["C", 1.0, 0.5, 0.4187], ["C", 0.1667, 0.8333, 0.4187], ["C", 0.0, 0.0, 0.4187], ["C", 0.1667, 0.3333, 0.4187], ["C", 0.3333, 0.6667, 0.4187], ["C", 0.3333, 0.1667, 0.4187], ["C", 0.5, 0.5, 0.4187], ["C", 0.6667, 0.8333, 0.4187], ["C", 0.5, 1.0, 0.4187], ["C", 0.6667, 0.3333, 0.4187], ["C", 0.8333, 0.6667, 0.4187], ["C", 0.8333, 0.1667, 0.4187], ["Si", 1.0, 0.5, 0.3775], ["Si", 0.1667, 0.8333, 0.3775], ["Si", 0.0, 0.0, 0.3775], ["Si", 0.1667, 0.3333, 0.3775], ["Si", 0.3333, 0.6667, 0.3775], ["Si", 0.3333, 0.1667, 0.3775], ["Si", 0.5, 0.5, 0.3775], ["Si", 0.6667, 0.8333, 0.3775], ["Si", 0.5, 1.0, 0.3775], ["Si", 0.6667, 0.3333, 0.3775], ["Si", 0.8333, 0.6667, 0.3775], ["Si", 0.8333, 0.1667, 0.3775], ["C", 0.1667, 0.6667, 0.3637], ["C", 0.3333, 0.0, 0.3637], ["C", 0.1667, 0.1667, 0.3637], ["C", 0.3333, 0.5, 0.3637], ["C", 0.5, 0.8333, 0.3637], ["C", 0.5, 0.3333, 0.3637], ["C", 0.6667, 0.6667, 0.3637], ["C", 0.8333, 0.0, 0.3637], ["C", 0.6667, 0.1667, 0.3637], ["C", 0.8333, 0.5, 0.3637], ["C", 0.0, 0.8333, 0.3637], ["C", 0.0, 0.3333, 0.3637], ["H", 0.1667, 0.6667, 0.3404], ["H", 0.3333, 0.0, 0.3404], ["H", 0.1667, 0.1667, 0.3404], ["H", 0.3333, 0.5, 0.3404], ["H", 0.5, 0.8333, 0.3404], ["H", 0.5, 0.3333, 0.3404], ["H", 0.6667, 0.6667, 0.3404], ["H", 0.8333, 0.0, 0.3404], ["H", 0.6667, 0.1667, 0.3404], ["H", 0.8333, 0.5, 0.3404], ["H", 0.0, 0.8333, 0.3404], ["H", 0.0, 0.3333, 0.3404], ["Si", 0.0071, 0.5018, 0.9989], ["Si", 0.1694, 0.8304, 0.9991], ["Si", 0.0047, 0.0045, 0.9987], ["Si", 0.1731, 0.3399, 0.9992], ["Si", 0.3412, 0.6731, 0.0005], ["Si", 0.3334, 0.1642, 0.9997], ["Si", 0.5043, 0.5052, 0.9982], ["Si", 0.6714, 0.8424, 0.9996], ["Si", 0.5018, 0.0018, 0.0028], ["Si", 0.6646, 0.3334, 0.9994], ["Si", 0.8366, 0.6696, 0.9992], ["Si", 0.8348, 0.1702, 0.999], ["C", 0.1703, 0.6669, 0.0139], ["C", 0.3331, 0.9989, 0.0141], ["C", 0.17, 0.17, 0.0133], ["C", 0.3393, 0.5048, 0.0135], ["C", 0.5052, 0.8376, 0.015], ["C", 0.4999, 0.3353, 0.013], ["C", 0.6701, 0.6716, 0.0127], ["C", 0.8383, 0.0053, 0.0134], ["C", 0.6691, 0.1705, 0.0139], ["C", 0.836, 0.5007, 0.0124], ["C", 0.0034, 0.8356, 0.0128], ["C", 0.0029, 0.335, 0.0133], ["Si", 0.1669, 0.6663, 0.0547], ["Si", 0.3332, 0.9996, 0.055], ["Si", 0.167, 0.1673, 0.0544], ["Si", 0.3345, 0.5006, 0.0545], ["Si", 0.5009, 0.8341, 0.0555], ["Si", 0.4998, 0.334, 0.0543], ["Si", 0.6671, 0.6675, 0.0542], ["Si", 0.8345, 0.001, 0.0544], ["Si", 0.6669, 0.1671, 0.055], ["Si", 0.8339, 0.5, 0.0541], ["Si", 0.0005, 0.8338, 0.0542], ["Si", 0.0004, 0.3335, 0.0544], ["C", 0.1667, 0.5, 0.0684], ["C", 0.3333, 0.8333, 0.0684], ["C", 0.1667, 1.0, 0.0684], ["C", 0.3333, 0.3333, 0.0684], ["C", 0.5, 0.6667, 0.0684], ["C", 0.5, 0.1667, 0.0684], ["C", 0.6667, 0.5, 0.0684], ["C", 0.8333, 0.8333, 0.0684], ["C", 0.6667, 1.0, 0.0684], ["C", 0.8333, 0.3333, 0.0684], ["C", 0.0, 0.6667, 0.0684], ["C", 0.0, 0.1667, 0.0684], ["Si", 0.1667, 0.5, 0.1097], ["Si", 0.3333, 0.8333, 0.1097], ["Si", 0.1667, 1.0, 0.1097], ["Si", 0.3333, 0.3333, 0.1097], ["Si", 0.5, 0.6667, 0.1097], ["Si", 0.5, 0.1667, 0.1097], ["Si", 0.6667, 0.5, 0.1097], ["Si", 0.8333, 0.8333, 0.1097], ["Si", 0.6667, 1.0, 0.1097], ["Si", 0.8333, 0.3333, 0.1097], ["Si", 0.0, 0.6667, 0.1097], ["Si", 0.0, 0.1667, 0.1097], ["C", 0.1667, 0.6667, 0.1234], ["C", 0.3333, 0.0, 0.1234], ["C", 0.1667, 0.1667, 0.1234], ["C", 0.3333, 0.5, 0.1234], ["C", 0.5, 0.8333, 0.1234], ["C", 0.5, 0.3333, 0.1234], ["C", 0.6667, 0.6667, 0.1234], ["C", 0.8333, 0.0, 0.1234], ["C", 0.6667, 0.1667, 0.1234], ["C", 0.8333, 0.5, 0.1234], ["C", 0.0, 0.8333, 0.1234], ["C", 0.0, 0.3333, 0.1234], ["Si", 0.1667, 0.6667, 0.1645], ["Si", 0.3333, 0.0, 0.1645], ["Si", 0.1667, 0.1667, 0.1645], ["Si", 0.3333, 0.5, 0.1645], ["Si", 0.5, 0.8333, 0.1645], ["Si", 0.5, 0.3333, 0.1645], ["Si", 0.6667, 0.6667, 0.1645], ["Si", 0.8333, 0.0, 0.1645], ["Si", 0.6667, 0.1667, 0.1645], ["Si", 0.8333, 0.5, 0.1645], ["Si", 0.0, 0.8333, 0.1645], ["Si", 0.0, 0.3333, 0.1645], ["C", 1.0, 0.5, 0.1781], ["C", 0.1667, 0.8333, 0.1781], ["C", 0.0, 0.0, 0.1781], ["C", 0.1667, 0.3333, 0.1781], ["C", 0.3333, 0.6667, 0.1781], ["C", 0.3333, 0.1667, 0.1781], ["C", 0.5, 0.5, 0.1781], ["C", 0.6667, 0.8333, 0.1781], ["C", 0.5, 1.0, 0.1781], ["C", 0.6667, 0.3333, 0.1781], ["C", 0.8333, 0.6667, 0.1781], ["C", 0.8333, 0.1667, 0.1781], ["Si", 1.0, 0.5, 0.2193], ["Si", 0.1667, 0.8333, 0.2193], ["Si", 0.0, 0.0, 0.2193], ["Si", 0.1667, 0.3333, 0.2193], ["Si", 0.3333, 0.6667, 0.2193], ["Si", 0.3333, 0.1667, 0.2193], ["Si", 0.5, 0.5, 0.2193], ["Si", 0.6667, 0.8333, 0.2193], ["Si", 0.5, 1.0, 0.2193], ["Si", 0.6667, 0.3333, 0.2193], ["Si", 0.8333, 0.6667, 0.2193], ["Si", 0.8333, 0.1667, 0.2193], ["C", 0.1667, 0.6667, 0.2331], ["C", 0.3333, 0.0, 0.2331], ["C", 0.1667, 0.1667, 0.2331], ["C", 0.3333, 0.5, 0.2331], ["C", 0.5, 0.8333, 0.2331], ["C", 0.5, 0.3333, 0.2331], ["C", 0.6667, 0.6667, 0.2331], ["C", 0.8333, 0.0, 0.2331], ["C", 0.6667, 0.1667, 0.2331], ["C", 0.8333, 0.5, 0.2331], ["C", 0.0, 0.8333, 0.2331], ["C", 0.0, 0.3333, 0.2331], ["H", 0.1667, 0.6667, 0.2564], ["H", 0.3333, 0.0, 0.2564], ["H", 0.1667, 0.1667, 0.2564], ["H", 0.3333, 0.5, 0.2564], ["H", 0.5, 0.8333, 0.2564], ["H", 0.5, 0.3333, 0.2564], ["H", 0.6667, 0.6667, 0.2564], ["H", 0.8333, 0.0, 0.2564], ["H", 0.6667, 0.1667, 0.2564], ["H", 0.8333, 0.5, 0.2564], ["H", 0.0, 0.8333, 0.2564], ["H", 0.0, 0.3333, 0.2564], ["La", 0.1467, 0.949, 0.9277], ["La", 0.9813, 0.3041, 0.6658], ["O", 0.995, 0.0078, 0.6337], ["O", 0.5416, 0.2338, 0.8001], ["O", 0.9027, 0.8381, 0.9086], ["O", 0.2382, 0.0617, 0.7528], ["O", 0.5243, 0.4837, 0.6308], ["La", 0.1938, 0.0993, 0.808], ["O", 0.0134, 0.0128, 0.9633], ["O", 0.7566, 0.8087, 0.8483], ["O", 0.5227, 0.7416, 0.9076], ["O", 0.1406, 0.399, 0.893], ["O", 0.1763, 0.6605, 0.6898], ["O", 0.7785, 0.8824, 0.7441], ["O", 0.8616, 0.4456, 0.6897], ["O", 0.3459, 0.1825, 0.6312], ["O", 0.5271, 0.6776, 0.796], ["O", 0.9379, 0.6621, 0.7482], ["Y", 0.9927, 0.8885, 0.7402], ["La", 0.593, 0.3072, 0.8649], ["O", 0.2507, 0.2025, 0.9098], ["La", 0.0113, 0.708, 0.8037], ["La", 0.7472, 0.8913, 0.7992], ["O", 0.7826, 0.5222, 0.8289], ["O", 0.0017, 0.8592, 0.6908], ["La", 0.3934, 0.846, 0.6719], ["O", 0.3617, 0.694, 0.9658], ["La", 0.0369, 0.4871, 0.8605], ["O", 0.2255, 0.2533, 0.6906], ["O", 0.291, 0.3525, 0.806], ["O", 0.4785, 0.465, 0.8563], ["O", 0.07, 0.762, 0.8514], ["O", 0.554, 0.1953, 0.9074], ["La", 0.3376, 0.9039, 0.8548], ["Y", 0.8101, 0.0595, 0.8619], ["O", 0.5241, 0.7172, 0.6888], ["O", 0.841, 0.0861, 0.6895], ["O", 0.9761, 0.5735, 0.8997], ["La", 0.5782, 0.9965, 0.9309], ["La", 0.0786, 0.5521, 0.7342], ["O", 0.3309, 0.1466, 0.9645], ["O", 0.17, 0.3425, 0.6329], ["La", 0.7844, 0.8603, 0.6697], ["O", 0.8226, 0.1812, 0.6316], ["La", 0.7914, 0.3031, 0.7994], ["Y", 0.684, 0.712, 0.9337], ["Y", 0.2475, 0.2911, 0.8675], ["O", 0.8127, 0.2659, 0.8492], ["Y", 0.3814, 0.2385, 0.7219], ["Y", 0.9931, 0.6569, 0.6644], ["La", 0.232, 0.6297, 0.9267], ["O", 0.0489, 0.506, 0.803], ["Y", 0.724, 0.4411, 0.7276], ["O", 0.5548, 0.4057, 0.6911], ["La", 0.5175, 0.6891, 0.7393], ["O", 0.6899, 0.0653, 0.7833], ["O", 0.7885, 0.0808, 0.9061], ["O", 0.5703, 0.2085, 0.7354], ["O", 0.6564, 0.8345, 0.6311], ["O", 0.3172, 0.8641, 0.9066], ["Y", 0.4643, 0.3141, 0.9344], ["O", 0.0394, 0.1407, 0.8439], ["Y", 0.5184, 0.7, 0.8617], ["O", 0.2942, 0.6424, 0.846], ["O", 0.3419, 0.6663, 0.6342], ["O", 0.9945, 0.4983, 0.6329], ["La", 0.5719, 0.2641, 0.6566], ["O", 0.5145, 0.5094, 0.9624], ["O", 0.1786, 0.3529, 0.9642], ["O", 0.5751, 0.9305, 0.8494], ["O", 0.8657, 0.3467, 0.7482], ["O", 0.277, 0.5644, 0.7537], ["O", 0.4863, 0.9008, 0.7363], ["O", 0.8375, 0.6745, 0.6343], ["O", 0.9723, 0.9027, 0.7893], ["O", 0.6535, 0.3269, 0.9637], ["La", 0.7277, 0.0935, 0.7314], ["Y", 0.8355, 0.4931, 0.9375], ["O", 0.3809, 0.0846, 0.6849], ["O", 0.2684, 0.9006, 0.8024], ["O", 0.5492, 0.4698, 0.7504], ["Y", 0.8593, 0.6955, 0.8729], ["La", 0.3828, 0.4868, 0.6654], ["La", 0.5465, 0.4585, 0.8027], ["O", 0.8244, 0.1707, 0.9637], ["O", 0.1734, 0.8221, 0.964], ["O", 0.0161, 0.5064, 0.9631], ["O", 0.341, 0.1415, 0.8512], ["La", 0.0131, 0.1971, 0.932], ["O", 0.6697, 0.8576, 0.9644], ["O", 0.171, 0.8436, 0.6354], ["O", 0.6775, 0.5167, 0.9064], ["Y", 0.4411, 0.0296, 0.77], ["Y", 0.1779, 0.0535, 0.6643], ["Y", 0.2753, 0.5461, 0.8011], ["O", 0.505, 0.0186, 0.6331], ["O", 0.8337, 0.6653, 0.9634]]}, "structure_after_r2scan": {"lattice_angstrom": [[9.228, 5.328, 0.0], [-9.228, 5.328, 0.0], [0.0, 0.0, 45.916]], "sites_fractional": [["Si", 0.0005, 0.4971, 0.5976], ["Si", 0.1649, 0.8319, 0.5991], ["Si", 0.9955, 1.0, 0.5985], ["Si", 0.1661, 0.3326, 0.5975], ["Si", 0.333, 0.6629, 0.598], ["Si", 0.3307, 0.1651, 0.5964], ["Si", 0.5058, 0.5005, 0.5963], ["Si", 0.6619, 0.8337, 0.597], ["Si", 0.4949, 0.9968, 0.5971], ["Si", 0.6673, 0.3342, 0.5869], ["Si", 0.8317, 0.6698, 0.599], ["Si", 0.8296, 0.1671, 0.5964], ["C", 0.1659, 0.6657, 0.5844], ["C", 0.3296, 0.9979, 0.5836], ["C", 0.1642, 0.1654, 0.5837], ["C", 0.3351, 0.498, 0.5837], ["C", 0.4961, 0.8322, 0.5831], ["C", 0.4983, 0.331, 0.5818], ["C", 0.6678, 0.6688, 0.5832], ["C", 0.8307, 0.0005, 0.5835], ["C", 0.6627, 0.1644, 0.5822], ["C", 0.8345, 0.5027, 0.5837], ["C", 0.9991, 0.8336, 0.5846], ["C", 0.9993, 0.3321, 0.5831], ["Si", 0.1671, 0.6668, 0.5429], ["Si", 0.3315, 0.9983, 0.5425], ["Si", 0.1655, 0.1657, 0.5425], ["Si", 0.3337, 0.5001, 0.5425], ["Si", 0.4985, 0.8326, 0.5423], ["Si", 0.4987, 0.3325, 0.5406], ["Si", 0.6673, 0.668, 0.5424], ["Si", 0.8336, 0.0001, 0.5425], ["Si", 0.6656, 0.1652, 0.5407], ["Si", 0.8346, 0.5018, 0.5414], ["Si", 0.9999, 0.8338, 0.5431], ["Si", 0.0008, 0.3331, 0.5423], ["C", 0.1667, 0.5, 0.5284], ["C", 0.3333, 0.8333, 0.5284], ["C", 0.1667, 1.0, 0.5284], ["C", 0.3333, 0.3333, 0.5284], ["C", 0.5, 0.6667, 0.5284], ["C", 0.5, 0.1667, 0.5284], ["C", 0.6667, 0.5, 0.5284], ["C", 0.8333, 0.8333, 0.5284], ["C", 0.6667, 1.0, 0.5284], ["C", 0.8333, 0.3333, 0.5284], ["C", 0.0, 0.6667, 0.5284], ["C", 0.0, 0.1667, 0.5284], ["Si", 0.1667, 0.5, 0.4872], ["Si", 0.3333, 0.8333, 0.4872], ["Si", 0.1667, 1.0, 0.4872], ["Si", 0.3333, 0.3333, 0.4872], ["Si", 0.5, 0.6667, 0.4872], ["Si", 0.5, 0.1667, 0.4872], ["Si", 0.6667, 0.5, 0.4872], ["Si", 0.8333, 0.8333, 0.4872], ["Si", 0.6667, 1.0, 0.4872], ["Si", 0.8333, 0.3333, 0.4872], ["Si", 0.0, 0.6667, 0.4872], ["Si", 0.0, 0.1667, 0.4872], ["C", 0.1667, 0.6667, 0.4734], ["C", 0.3333, 0.0, 0.4734], ["C", 0.1667, 0.1667, 0.4734], ["C", 0.3333, 0.5, 0.4734], ["C", 0.5, 0.8333, 0.4734], ["C", 0.5, 0.3333, 0.4734], ["C", 0.6667, 0.6667, 0.4734], ["C", 0.8333, 0.0, 0.4734], ["C", 0.6667, 0.1667, 0.4734], ["C", 0.8333, 0.5, 0.4734], ["C", 0.0, 0.8333, 0.4734], ["C", 0.0, 0.3333, 0.4734], ["Si", 0.1667, 0.6667, 0.4323], ["Si", 0.3333, 0.0, 0.4323], ["Si", 0.1667, 0.1667, 0.4323], ["Si", 0.3333, 0.5, 0.4323], ["Si", 0.5, 0.8333, 0.4323], ["Si", 0.5, 0.3333, 0.4323], ["Si", 0.6667, 0.6667, 0.4323], ["Si", 0.8333, 0.0, 0.4323], ["Si", 0.6667, 0.1667, 0.4323], ["Si", 0.8333, 0.5, 0.4323], ["Si", 0.0, 0.8333, 0.4323], ["Si", 0.0, 0.3333, 0.4323], ["C", 1.0, 0.5, 0.4187], ["C", 0.1667, 0.8333, 0.4187], ["C", 0.0, 0.0, 0.4187], ["C", 0.1667, 0.3333, 0.4187], ["C", 0.3333, 0.6667, 0.4187], ["C", 0.3333, 0.1667, 0.4187], ["C", 0.5, 0.5, 0.4187], ["C", 0.6667, 0.8333, 0.4187], ["C", 0.5, 1.0, 0.4187], ["C", 0.6667, 0.3333, 0.4187], ["C", 0.8333, 0.6667, 0.4187], ["C", 0.8333, 0.1667, 0.4187], ["Si", 1.0, 0.5, 0.3775], ["Si", 0.1667, 0.8333, 0.3775], ["Si", 0.0, 0.0, 0.3775], ["Si", 0.1667, 0.3333, 0.3775], ["Si", 0.3333, 0.6667, 0.3775], ["Si", 0.3333, 0.1667, 0.3775], ["Si", 0.5, 0.5, 0.3775], ["Si", 0.6667, 0.8333, 0.3775], ["Si", 0.5, 1.0, 0.3775], ["Si", 0.6667, 0.3333, 0.3775], ["Si", 0.8333, 0.6667, 0.3775], ["Si", 0.8333, 0.1667, 0.3775], ["C", 0.1667, 0.6667, 0.3637], ["C", 0.3333, 0.0, 0.3637], ["C", 0.1667, 0.1667, 0.3637], ["C", 0.3333, 0.5, 0.3637], ["C", 0.5, 0.8333, 0.3637], ["C", 0.5, 0.3333, 0.3637], ["C", 0.6667, 0.6667, 0.3637], ["C", 0.8333, 0.0, 0.3637], ["C", 0.6667, 0.1667, 0.3637], ["C", 0.8333, 0.5, 0.3637], ["C", 0.0, 0.8333, 0.3637], ["C", 0.0, 0.3333, 0.3637], ["H", 0.1667, 0.6667, 0.3404], ["H", 0.3333, 0.0, 0.3404], ["H", 0.1667, 0.1667, 0.3404], ["H", 0.3333, 0.5, 0.3404], ["H", 0.5, 0.8333, 0.3404], ["H", 0.5, 0.3333, 0.3404], ["H", 0.6667, 0.6667, 0.3404], ["H", 0.8333, 0.0, 0.3404], ["H", 0.6667, 0.1667, 0.3404], ["H", 0.8333, 0.5, 0.3404], ["H", 0.0, 0.8333, 0.3404], ["H", 0.0, 0.3333, 0.3404], ["Si", 0.0059, 0.4998, 0.9997], ["Si", 0.1664, 0.8276, 0.9998], ["Si", 0.0039, 0.0005, 0.9987], ["Si", 0.1703, 0.3374, 0.9986], ["Si", 0.338, 0.6714, 0.0001], ["Si", 0.3327, 0.1634, 1.0], ["Si", 0.5025, 0.5021, 0.9982], ["Si", 0.6717, 0.8384, 0.9994], ["Si", 0.5002, 0.0004, 0.0091], ["Si", 0.6626, 0.332, 0.9998], ["Si", 0.8352, 0.6666, 0.9996], ["Si", 0.8353, 0.1677, 0.9988], ["C", 0.1692, 0.6655, 0.0143], ["C", 0.3318, 0.9972, 0.0145], ["C", 0.1687, 0.1682, 0.013], ["C", 0.3372, 0.5032, 0.0128], ["C", 0.5044, 0.8357, 0.0146], ["C", 0.4986, 0.3334, 0.0134], ["C", 0.6684, 0.6687, 0.0128], ["C", 0.8373, 0.0024, 0.0131], ["C", 0.6681, 0.1681, 0.0138], ["C", 0.8346, 0.4981, 0.0128], ["C", 0.0019, 0.8331, 0.0132], ["C", 0.0015, 0.3327, 0.0134], ["Si", 0.1663, 0.6655, 0.0548], ["Si", 0.3321, 0.9992, 0.0559], ["Si", 0.1668, 0.1675, 0.0541], ["Si", 0.3336, 0.5, 0.0541], ["Si", 0.5007, 0.833, 0.056], ["Si", 0.4994, 0.3342, 0.0544], ["Si", 0.6671, 0.667, 0.0541], ["Si", 0.835, 0.0005, 0.0542], ["Si", 0.6677, 0.1675, 0.0557], ["Si", 0.8335, 0.4998, 0.0542], ["Si", 0.9998, 0.833, 0.0543], ["Si", 0.0007, 0.3329, 0.0543], ["C", 0.1667, 0.5, 0.0684], ["C", 0.3333, 0.8333, 0.0684], ["C", 0.1667, 1.0, 0.0684], ["C", 0.3333, 0.3333, 0.0684], ["C", 0.5, 0.6667, 0.0684], ["C", 0.5, 0.1667, 0.0684], ["C", 0.6667, 0.5, 0.0684], ["C", 0.8333, 0.8333, 0.0684], ["C", 0.6667, 1.0, 0.0684], ["C", 0.8333, 0.3333, 0.0684], ["C", 0.0, 0.6667, 0.0684], ["C", 0.0, 0.1667, 0.0684], ["Si", 0.1667, 0.5, 0.1097], ["Si", 0.3333, 0.8333, 0.1097], ["Si", 0.1667, 1.0, 0.1097], ["Si", 0.3333, 0.3333, 0.1097], ["Si", 0.5, 0.6667, 0.1097], ["Si", 0.5, 0.1667, 0.1097], ["Si", 0.6667, 0.5, 0.1097], ["Si", 0.8333, 0.8333, 0.1097], ["Si", 0.6667, 1.0, 0.1097], ["Si", 0.8333, 0.3333, 0.1097], ["Si", 0.0, 0.6667, 0.1097], ["Si", 0.0, 0.1667, 0.1097], ["C", 0.1667, 0.6667, 0.1234], ["C", 0.3333, 0.0, 0.1234], ["C", 0.1667, 0.1667, 0.1234], ["C", 0.3333, 0.5, 0.1234], ["C", 0.5, 0.8333, 0.1234], ["C", 0.5, 0.3333, 0.1234], ["C", 0.6667, 0.6667, 0.1234], ["C", 0.8333, 0.0, 0.1234], ["C", 0.6667, 0.1667, 0.1234], ["C", 0.8333, 0.5, 0.1234], ["C", 0.0, 0.8333, 0.1234], ["C", 0.0, 0.3333, 0.1234], ["Si", 0.1667, 0.6667, 0.1645], ["Si", 0.3333, 0.0, 0.1645], ["Si", 0.1667, 0.1667, 0.1645], ["Si", 0.3333, 0.5, 0.1645], ["Si", 0.5, 0.8333, 0.1645], ["Si", 0.5, 0.3333, 0.1645], ["Si", 0.6667, 0.6667, 0.1645], ["Si", 0.8333, 0.0, 0.1645], ["Si", 0.6667, 0.1667, 0.1645], ["Si", 0.8333, 0.5, 0.1645], ["Si", 0.0, 0.8333, 0.1645], ["Si", 0.0, 0.3333, 0.1645], ["C", 1.0, 0.5, 0.1781], ["C", 0.1667, 0.8333, 0.1781], ["C", 0.0, 0.0, 0.1781], ["C", 0.1667, 0.3333, 0.1781], ["C", 0.3333, 0.6667, 0.1781], ["C", 0.3333, 0.1667, 0.1781], ["C", 0.5, 0.5, 0.1781], ["C", 0.6667, 0.8333, 0.1781], ["C", 0.5, 1.0, 0.1781], ["C", 0.6667, 0.3333, 0.1781], ["C", 0.8333, 0.6667, 0.1781], ["C", 0.8333, 0.1667, 0.1781], ["Si", 1.0, 0.5, 0.2193], ["Si", 0.1667, 0.8333, 0.2193], ["Si", 0.0, 0.0, 0.2193], ["Si", 0.1667, 0.3333, 0.2193], ["Si", 0.3333, 0.6667, 0.2193], ["Si", 0.3333, 0.1667, 0.2193], ["Si", 0.5, 0.5, 0.2193], ["Si", 0.6667, 0.8333, 0.2193], ["Si", 0.5, 1.0, 0.2193], ["Si", 0.6667, 0.3333, 0.2193], ["Si", 0.8333, 0.6667, 0.2193], ["Si", 0.8333, 0.1667, 0.2193], ["C", 0.1667, 0.6667, 0.2331], ["C", 0.3333, 0.0, 0.2331], ["C", 0.1667, 0.1667, 0.2331], ["C", 0.3333, 0.5, 0.2331], ["C", 0.5, 0.8333, 0.2331], ["C", 0.5, 0.3333, 0.2331], ["C", 0.6667, 0.6667, 0.2331], ["C", 0.8333, 0.0, 0.2331], ["C", 0.6667, 0.1667, 0.2331], ["C", 0.8333, 0.5, 0.2331], ["C", 0.0, 0.8333, 0.2331], ["C", 0.0, 0.3333, 0.2331], ["H", 0.1667, 0.6667, 0.2564], ["H", 0.3333, 0.0, 0.2564], ["H", 0.1667, 0.1667, 0.2564], ["H", 0.3333, 0.5, 0.2564], ["H", 0.5, 0.8333, 0.2564], ["H", 0.5, 0.3333, 0.2564], ["H", 0.6667, 0.6667, 0.2564], ["H", 0.8333, 0.0, 0.2564], ["H", 0.6667, 0.1667, 0.2564], ["H", 0.8333, 0.5, 0.2564], ["H", 0.0, 0.8333, 0.2564], ["H", 0.0, 0.3333, 0.2564], ["La", 0.1515, 0.935, 0.9265], ["La", 0.9661, 0.2805, 0.6654], ["O", 0.9911, 0.0026, 0.6342], ["O", 0.5303, 0.1819, 0.8003], ["O", 0.9061, 0.8088, 0.9083], ["O", 0.2263, 0.0266, 0.752], ["O", 0.5255, 0.4825, 0.6307], ["La", 0.166, 0.0548, 0.8109], ["O", 0.0103, 0.0017, 0.9632], ["O", 0.7448, 0.7718, 0.8494], ["O", 0.5088, 0.7044, 0.9077], ["O", 0.1294, 0.3664, 0.894], ["O", 0.1693, 0.6459, 0.6901], ["O", 0.7679, 0.836, 0.741], ["O", 0.8525, 0.4212, 0.6888], ["O", 0.343, 0.1778, 0.6319], ["O", 0.5088, 0.6231, 0.797], ["O", 0.9309, 0.629, 0.7472], ["Y", 0.9838, 0.8533, 0.7396], ["La", 0.5783, 0.2633, 0.866], ["O", 0.246, 0.183, 0.9108], ["La", 0.9941, 0.6637, 0.8028], ["La", 0.7329, 0.8393, 0.799], ["O", 0.7661, 0.4818, 0.8277], ["O", 0.9941, 0.8384, 0.6902], ["La", 0.3883, 0.8224, 0.6691], ["O", 0.3603, 0.7002, 0.9654], ["La", 0.0241, 0.4517, 0.8613], ["O", 0.2173, 0.2278, 0.6911], ["O", 0.2722, 0.3088, 0.8089], ["O", 0.4703, 0.4252, 0.8581], ["O", 0.0548, 0.7148, 0.851], ["O", 0.5369, 0.1637, 0.9093], ["La", 0.3207, 0.8591, 0.8533], ["Y", 0.7961, 0.0183, 0.8615], ["O", 0.5099, 0.6923, 0.6895], ["O", 0.8198, 0.0625, 0.6896], ["O", 0.9676, 0.5386, 0.9008], ["La", 0.5545, 0.951, 0.928], ["La", 0.069, 0.5196, 0.7331], ["O", 0.3323, 0.1409, 0.9651], ["O", 0.164, 0.3341, 0.6331], ["La", 0.7743, 0.8375, 0.6703], ["O", 0.8077, 0.1761, 0.6311], ["La", 0.7871, 0.2663, 0.801], ["Y", 0.6878, 0.7018, 0.9335], ["Y", 0.2379, 0.2604, 0.8681], ["O", 0.7965, 0.2288, 0.8517], ["Y", 0.3721, 0.2098, 0.7219], ["Y", 0.986, 0.6395, 0.6646], ["La", 0.2204, 0.5901, 0.9279], ["O", 0.0365, 0.4652, 0.8041], ["Y", 0.7135, 0.4031, 0.728], ["O", 0.5441, 0.3768, 0.6915], ["La", 0.5072, 0.6487, 0.74], ["O", 0.7774, 0.059, 0.7871], ["O", 0.772, 0.0271, 0.9063], ["O", 0.5571, 0.1666, 0.7347], ["O", 0.6517, 0.833, 0.6319], ["O", 0.3065, 0.8278, 0.9058], ["Y", 0.4627, 0.3049, 0.9346], ["O", 0.0281, 0.0984, 0.8472], ["Y", 0.5062, 0.6589, 0.8618], ["O", 0.2828, 0.5987, 0.8462], ["O", 0.3359, 0.6538, 0.6334], ["O", 0.9903, 0.489, 0.6328], ["La", 0.5661, 0.2365, 0.6574], ["O", 0.5124, 0.502, 0.9624], ["O", 0.1714, 0.3482, 0.9632], ["O", 0.5592, 0.8896, 0.8497], ["O", 0.853, 0.3176, 0.7481], ["O", 0.2632, 0.5264, 0.7536], ["O", 0.5013, 0.8682, 0.7501], ["O", 0.8356, 0.669, 0.6345], ["O", 0.9565, 0.859, 0.789], ["O", 0.6497, 0.3211, 0.9644], ["La", 0.7279, 0.0595, 0.7354], ["Y", 0.8334, 0.4825, 0.939], ["O", 0.3751, 0.0597, 0.6843], ["O", 0.2445, 0.8591, 0.8024], ["O", 0.5355, 0.4251, 0.7512], ["Y", 0.8501, 0.6601, 0.8736], ["La", 0.3735, 0.4578, 0.6652], ["La", 0.5274, 0.4064, 0.8036], ["O", 0.8244, 0.1685, 0.9637], ["O", 0.1739, 0.8225, 0.9649], ["O", 0.0172, 0.5046, 0.964], ["O", 0.3246, 0.0997, 0.8521], ["La", 0.9993, 0.1722, 0.9321], ["O", 0.6652, 0.8459, 0.9641], ["O", 0.1662, 0.8327, 0.6354], ["O", 0.6743, 0.4981, 0.9077], ["Y", 0.4106, 0.9947, 0.7696], ["Y", 0.1711, 0.0309, 0.6637], ["Y", 0.2613, 0.5034, 0.8012], ["O", 0.4976, 0.0075, 0.6323], ["O", 0.8308, 0.6578, 0.964]]}, "definitions": "The barrier for holes is the channel's valence edge less the insulator's, and that for electrons is the insulator's conduction edge less the channel's. By our own rule, the glass's valence edge passes over one filled level for every 20 anions, which in oxides usually puts it 0.2 to 0.7 eV under the highest, and with nitrogen can put it further. Its conduction edge passes over up to as many empty levels that are spread over fewer than ten atoms.", "notes_on_the_results": {"caveats": ["Half or more of this design's stacks partly crystallised, so its mean barriers aren't those of a wholly amorphous insulator."]}, "run_times": ["r²SCAN and HSE06 on the channel's crystal (8 atoms): 8 s on 16 vCPUs (Intel Xeon).", "melt, quench and vibrations of the glass with PET-MAD, 6 runs (95 atoms): 1,026 to 1,241 s each on 4 vCPUs (AMD EPYC, Intel Xeon).", "r²SCAN relaxation of the glass in the DFT code, 6 runs (95 atoms): 117 to 526 s each on 16 vCPUs (AMD EPYC).", "levels of the glass in the DFT code, once with HSE06 and twice with dielectric-dependent PBE0, 6 runs (95 atoms): 269 to 451 s each on 16 vCPUs (AMD EPYC).", "melt and quench of the insulator on the channel with PET-MAD, 10 runs (265 atoms): 1,168 to 1,535 s each on 16 vCPUs (AMD EPYC).", "r²SCAN relaxation of the stack in the DFT code, 10 runs (361 atoms): 256 to 738 s each on 16 vCPUs (AMD EPYC, Intel Xeon)."]}